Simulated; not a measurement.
{"property": "how strain changes a hop's barrier", "host": "bixbyite Y2O3", "formula": "Y2O3", "defect": "an interstitial Ge", "symbol": "Ge_i", "method": "Plane-wave PAW DFT, in a supercell of 160 sites with one k-point away from Γ, Gaussian smearing of 0.01 eV and no symmetry, at 0 K and without vibrations, dispersion or spin–orbit coupling. The starts are the lowest form and the highest saddle of the lowest path for long-range travel that a search with elastic bands had found in r²SCAN, without strain and with an older build. r²SCAN relaxed the atoms to 0.005 eV/Å without strain, and to 0.01 at each strain of the series. The saddle, to twice those forces, came from a minimum-mode search that tested its curvature and order once but not its ends, and was mostly followed by relaxations across that mode and our own Newton steps along it. HSE06 and PBEsol each moved the atoms again, without strain. Each method has its own lattice and elastic constants, and its cutoff's middle is 570 eV in r²SCAN, 510 eV in HSE06 and 510 eV in PBEsol. Each relaxed cell was searched for lower electronic states. A strained one starts from the unstrained structure and magnetic order, so another form may come lower under strain. Dipoles come from the stress less the perfect supercell's, averaged over the defect's own symmetry. Charged formation energies have Kumagai and Oba's correction, with r²SCAN's static permittivity and its slope in the strain. Their dipoles take the band edge's own slope, in place of the program's estimated offset. A barrier is a plain difference of energies.", "known_error": "This kind missed its check against measurements. The main methods missed five measured migration volumes, all small, by 93% of their mean size on average. Only one was in a host with a gap, germanium, where r²SCAN has the right sign but over twice the size. No saddle's anisotropy was checked. A migration volume can depend on the supercell's size, mostly in oxides and Ge. In r²SCAN a larger supercell changed 13 of 77 migration volumes by over 10% and 0.5 Å³, with a median of 19% among those. Ten of them were among the 32 in oxides, and two among the five in Ge.", "definitions": "Strain and stress are positive in tension. The conventional cell's a lies along x and its b in the plane of x and y, and tensors are listed as xx, yy, zz, yz, xz and xy. The elastic dipole is minus the formation energy's slope in the strain, with the atoms' chemical potentials fixed. The relaxation volume is that energy's slope in the pressure, where 1 Å³ is 6.24 meV/GPa. It's the crystal's change of volume at a fixed number of sites. An atom's listed neighbours are only its nearest, and may leave out bonds that are over about a tenth longer. A charged defect's values depend on where its electrons go, and have the Fermi level tied to the valence band's top unless they name the conduction band. Where a strain splits either edge, dipoles and slopes take its mean. The barrier is the saddle's energy over the lowest form's, which needn't lie beside it, and leaves out the defect's formation. The migration dipole is the saddle's less the mean over the lowest form's orientations, and a positive migration volume means that pressure raises the barrier. Under biaxial strain the crystal is a film on the named plane with a free face, and under uniaxial stress a bar along the named direction with free sides, both by linear elasticity. Slopes are for the printed orientation under each equivalent plane or direction. The series takes at each sign the one that lowers the energy most, as if the defect could turn, and does so for the form and the saddle separately, so it gives the easiest copy of this hop, which needn't be enough for long-range travel. The barrier's slopes hold only while a strain splits the lowest form's orientations by less than kT.", "notes": ["This charge needn't be the stable one at a given Fermi level.", "In r²SCAN the correction for the charge's images gives +5 Å³ of the relaxation volume of the saddle, which is less sure for that."], "host_crystal": {"space_group": "Ia-3", "a_b_c_Å": {"r²SCAN": [10.609, 10.609, 10.609], "HSE06": [10.587, 10.587, 10.587], "PBEsol": [10.544, 10.544, 10.544]}, "volume_per_atom_Å3": {"r²SCAN": 14.93, "HSE06": 14.83, "PBEsol": 14.65}, "bulk_modulus_GPa": {"r²SCAN": 149, "HSE06": 149, "PBEsol": 149}, "elastic_constants_in_r²SCAN_GPa": {"C11": 223, "C12": 112, "C44": 75}, "band_gap_eV": {"r²SCAN": 4.67, "HSE06": 5.69, "PBEsol": 4.12}, "gap_under_pressure_meV_per_GPa": {"r²SCAN": 27.2, "HSE06": 28.9, "PBEsol": 25.6}}, "lowest_form": {"charge": 4, "net_spin_μB": 0, "structure_in_r²SCAN": {"point_group_within_0.1_Å": "2", "in_words": "One Ge lies between the sites, with 4 O at 1.75 to 1.77 Å. The host's other largest moves are O by 0.65 Å, O by 0.65 Å, Y by 0.34 Å and Y by 0.34 Å.", "nearest_atoms_Å": ["Ge 0.00 0.00 0.00", "O -0.96 -1.03 1.04", "O 0.96 -1.03 -1.04", "O 1.12 0.89 1.03", "O -1.12 0.89 -1.03", "Y -0.13 0.43 2.94", "Y 0.13 0.43 -2.94"]}, "Bader_charges_and_volumes_in_r²SCAN": "Ge +2.35 e and 7.1 Å³; the perfect host's O -1.47 e and 16.2 Å³; the perfect host's Y +2.21 e and 12.9 Å³", "elastic_dipole_eV": {"r²SCAN": [22.6, 20.8, 20.5, 0.0, -2.2, 0.0], "HSE06": [22.9, 21.2, 21.0, 0.0, -2.1, 0.0], "PBEsol": [22.0, 20.7, 20.3, 0.0, -2.0, 0.0]}, "relaxation_volume_Å3": {"r²SCAN": 22.9, "HSE06": 23.3, "PBEsol": 22.7}, "relaxation_volume_with_the_Fermi_level_at_the_conduction_band_Å3": {"r²SCAN": 40.3, "HSE06": 41.9, "PBEsol": 39.1}}, "saddle": {"charge": 4, "net_spin_μB": 0, "structure_in_r²SCAN": {"point_group_within_0.1_Å": "1", "in_words": "One Ge lies between the sites, with 4 O at 1.76 to 1.90 Å. One Y lies between the sites, with 5 O at 2.12 to 2.45 Å and 1 Ge at 2.85 Å. A site of Y, which in the perfect crystal has 6 neighbours at a mean 2.28 Å, is empty, with 2 O at 1.79 to 1.82 Å, 2 O at 2.20 to 2.32 Å and 2 O at 2.60 to 2.65 Å from its middle. The host's other largest moves are O by 0.80 Å, O by 0.56 Å, O by 0.50 Å and O by 0.48 Å.", "nearest_atoms_Å": ["Y -1.25 0.36 0.41", "Ge 1.42 -0.29 -0.34", "O 1.27 0.99 -1.54", "O 1.16 -1.59 0.84", "O -1.01 -1.14 -1.22", "O 2.96 -0.89 -1.10", "O 0.90 0.94 1.00", "O -1.85 -1.33 1.54", "O -1.69 1.66 -1.26", "O -3.52 0.90 1.17"]}, "Bader_charges_and_volumes_in_r²SCAN": "Ge +2.25 e and 8.5 Å³; Y +2.13 e and 13.2 Å³", "elastic_dipole_eV": {"r²SCAN": [8.4, 16.9, 19.7, -6.2, -1.1, -5.1], "HSE06": [8.5, 17.5, 20.3, -5.7, -1.4, -5.9], "PBEsol": [9.0, 17.5, 20.1, -6.1, -1.2, -4.9]}, "relaxation_volume_Å3": {"r²SCAN": 16.1, "HSE06": 16.6, "PBEsol": 16.8}, "relaxation_volume_with_the_Fermi_level_at_the_conduction_band_Å3": {"r²SCAN": 33.5, "HSE06": 35.2, "PBEsol": 33.1}}, "hop": {"largest_moves_between_its_ends": "Ge by (-1.3, -0.4, 0.0) Å, Y by (-0.8, 0.5, 0.6) Å and O by (0.7, 0.3, 0.5) Å", "barrier_eV": {"r²SCAN": 2.01, "HSE06": 2.15, "PBEsol": 1.8}, "migration_dipole_eV": {"r²SCAN": [-12.9, -4.3, -1.6, -6.2, -1.1, -5.1], "HSE06": [-13.1, -4.1, -1.3, -5.7, -1.4, -5.9], "PBEsol": [-12.0, -3.5, -0.9, -6.1, -1.2, -4.9]}, "migration_volume_Å3": {"r²SCAN": -6.7, "HSE06": -6.6, "PBEsol": -5.8}, "slopes_of_the_barrier": {"meV_per_%_of_biaxial_strain": {"(0 0 1)": {"r²SCAN": 156, "HSE06": 159, "PBEsol": 145}, "(0 1 0)": {"r²SCAN": 101, "HSE06": 104, "PBEsol": 93}, "(1 0 0)": {"r²SCAN": -71, "HSE06": -74, "PBEsol": -79}}, "meV_per_%_of_strain_under_uniaxial_stress": {"[1 1 0]": {"r²SCAN": 124, "HSE06": 135, "PBEsol": 117}, "[1 -1 0]": {"r²SCAN": 1, "HSE06": -7, "PBEsol": 0}, "[1 0 -1]": {"r²SCAN": 28, "HSE06": 25, "PBEsol": 23}, "[1 0 1]": {"r²SCAN": 54, "HSE06": 58, "PBEsol": 52}, "[0 1 -1]": {"r²SCAN": -103, "HSE06": -98, "PBEsol": -105}, "[0 1 1]": {"r²SCAN": 46, "HSE06": 39, "PBEsol": 42}}}, "classical_rates_with_an_assumed_prefactor_of_1e13_per_s": {"at_400_°C": {"log10_of_hops_per_s": {"r²SCAN": -2.1, "HSE06": -3.1, "PBEsol": -0.4}, "factor_at_1_GPa_of_pressure": {"r²SCAN": 2.1, "HSE06": 2.0, "PBEsol": 1.9}, "range_of_the_methods_in_decades": 2.6}}}, "agreement_of_the_methods": "Each of the defect's volumes and slopes has 3 methods. Of the 13 that aren't close to zero, they agree on every sign, and their range is a median 11% of the largest size.", "series_in_r²SCAN": {"hydrostatic_pressure": {"volume_change_%": [-1.5, 0.0, 1.5], "pressure_GPa": [2.31, 0.0, -2.16], "lowest_form": {"mean_distance_from_Ge_to_its_4_nearest_O_Å": [1.76, 1.76, 1.76]}, "saddle": {"mean_distance_from_Ge_to_its_4_nearest_O_Å": [1.808, 1.812, 1.817]}, "barrier_eV": [1.917, 2.01, 2.104]}, "biaxial_strain_on_(0 0 1)_unless_another_is_named": {"strain_%": [-2.0, -1.0, 0.0, 1.0, 2.0], "stress_GPa": [-4.7, -2.29, 0.0, 2.16, 4.2], "volume_change_per_unit_strain": 0.99, "lowest_form": {"plane": ["(1 0 0)", "(1 0 0)", null, "(0 0 1)", "(0 0 1)"], "mean_distance_from_Ge_to_its_4_nearest_O_Å": [1.759, 1.759, 1.76, 1.76, 1.759]}, "saddle": {"plane": ["(0 0 1)", "(0 0 1)", null, "(1 0 0)", "(1 0 0)"], "mean_distance_from_Ge_to_its_4_nearest_O_Å": [1.806, 1.809, 1.812, 1.815, 1.818]}, "barrier_eV": [1.742, 1.878, 2.01, 1.948, 1.876]}, "uniaxial_stress_along_[1 1 0]_unless_another_is_named": {"strain_%": [-1.0, 0.0, 1.0], "stress_GPa": [-1.81, 0.0, 1.76], "volume_change_per_unit_strain": 0.4, "lowest_form": {"direction": ["[1 0 1]", null, "[1 0 -1]"], "mean_distance_from_Ge_to_its_4_nearest_O_Å": [1.76, 1.76, 1.76]}, "saddle": {"direction": ["[1 1 0]", null, "[0 1 -1]"], "mean_distance_from_Ge_to_its_4_nearest_O_Å": [1.81, 1.812, 1.814]}, "barrier_eV": [1.912, 2.01, 1.933]}}, "run_times": ["r²SCAN relaxation and search for lower states of the perfect supercell, in the DFT code (160 atoms): 117 s on 16 vCPUs (AMD EPYC).", "r²SCAN relaxation and search for lower states, in the DFT code (161 atoms): 552 s on 16 vCPUs (Intel Xeon).", "r²SCAN relaxations and searches for lower states under strain of the perfect supercell, in the DFT code, 7 runs (160 atoms): 205 to 550 s each on 16 vCPUs (AMD EPYC).", "r²SCAN relaxations and searches for lower states under strain, in the DFT code (161 atoms): 2,342 s on 16 vCPUs (Intel Xeon).", "r²SCAN saddle search and search for lower states, in the DFT code (161 atoms): 754 s on 16 vCPUs (AMD EPYC).", "r²SCAN saddle searches and searches for lower states under strain, in the DFT code (161 atoms): 4,459 s on 16 vCPUs (Intel Xeon).", "HSE06 relaxation and search for lower states of the perfect supercell, in the DFT code (160 atoms): 39 s on one H200.", "HSE06 relaxation and search for lower states, in the DFT code (161 atoms): 42 s on one H100.", "HSE06 saddle search and search for lower states, in the DFT code (161 atoms): 48 s on one H100.", "PBEsol relaxation and search for lower states of the perfect supercell, in the DFT code (160 atoms): 136 s on 8 vCPUs (AMD EPYC).", "PBEsol relaxation and search for lower states, in the DFT code (161 atoms): 202 s on 8 vCPUs (AMD EPYC).", "PBEsol saddle search and search for lower states, in the DFT code (161 atoms): 201 s on 8 vCPUs (AMD EPYC)."]}